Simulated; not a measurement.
{"formula": "BiSbTe3", "space_group": "P2/m", "property": "point defect", "of": {"defect": "Hf on Bi's site"}, "method": {"name": "r²SCAN+rVV10 supercell at one k-point, searched from several starting structures in PBEsol, corrected for its size, and set against HSE06's band edges, with the energies of the states that are stable or nearly so from a larger supercell of 100 atoms", "program": "VASP 6.6.1, with our DFT code for the band edges and the permittivity, and pydefect 0.10.1 for the correction", "known_error": "Twenty donors' levels were 0.15 eV from measured ones on average, but the seven deeper than 0.1 eV were 0.4 off and the worst 1.4; formation energies were 0.5 eV off for Schottky and Frenkel pairs, nearly all in halides, and a like calculation of neutral oxygen vacancies was 0.8 eV off; those tests had no larger supercell. This method failed a later check on impurities in Ge, which was that check's only host with a gap under 1 eV. It missed 7 of 21 measured levels, and we allowed at most a fifth. With each missed one put at a band edge, it was off by 24% of the gap on average, and a guess of mid-gap by 23%. That leaves out 9 more, which it hadn't settled or hadn't been run for."}, "notes": ["Only the nearest neighbours are listed, so longer bonds may be left out.", "Spin–orbit coupling is left out, though it is strong in the 5d shell of Hf, so any level or spin that involves that shell is less sure.", "The remaining notes are on the crystal's structure and ground state.", "The ground state's two gaps alone don't show whether spin–orbit coupling has inverted the bands.", "Without spin–orbit coupling, the gap in r²SCAN+rVV10 of a compound of Pb, Bi or Po can be far wider than the real one, as it is in PbTe and Bi₂Te₃.", "With spin–orbit coupling a gap in r²SCAN+rVV10 is usually too narrow, unless the bands are inverted, so it needn't be nearer the real one than the gap without."], "caution": "Some of these results are doubtful; see the notes after them.", "values": {"host_band_gap_eV": 0.63, "stable_charges": [1, 0], "further_charges_may_be_stable": true, "transition_levels": [{"charges": "+1/0", "above_valence_band_eV": 0.63, "below_conduction_band_eV": 0.0, "kind": "shallow donor"}], "formation_energy_with_fermi_level_at_valence_band_top_eV": {"+1": 0.24, "0": 0.88}, "formation_energy_with_fermi_level_in_mid_gap_eV": 0.56, "growth_for_these_energies": {"favours_the_defect": "most", "chemical_potentials_from_elements_at_0_K_eV": {"Hf": -2.5, "Bi": -0.34}, "in_equilibrium_with": ["elemental Sb", "solid Bi₂Te₃ from the Materials Project", "solid BiSb₃Te₆ from the Materials Project", "solid HfTe₂ from the Materials Project"]}}, "structure": {"cell": {"a": 7.521, "b": 4.338, "c": 10.715, "beta": 103.49}, "sites": [["Bi", "2m", 0.3964, 0, 0.1946], ["Sb", "2n", 0.1015, 0.5, 0.8087], ["Te", "1a", 0, 0, 0], ["Te", "1e", 0.5, 0.5, 0], ["Te", "2m", 0.207, 0, 0.6467], ["Te", "2n", 0.2762, 0.5, 0.3593]], "relaxed_in": "r²SCAN+rVV10", "starting_structure": "an ordered model of a disordered alloy, made by putting other elements into a structure from the Materials Project or the Crystallography Open Database and relaxing it with the learned potential PET-OMat"}, "ground_state": {"method": "r²SCAN+rVV10", "program": "our DFT code", "energy_above_hull_meV_per_atom": 0, "magnetic_order": "none"}, "notes_on_the_results": {"notes": ["Charges from +1 to −1 were calculated, in a supercell of 50 atoms whose images lie 11.5 Å apart. There, at one mean-value k-point, away from Γ, VASP relaxed 16 defect structures with PBEsol, and then, with r²SCAN+rVV10, the best at each charge that the defect held. A relaxation stops, often at its first step in the second functional, once it is predicted to gain under 4 meV more in the first or 8 meV in the second, and that gain is counted. One that runs out of steps may have up to 50 meV left. The size correction (after Kumagai and Oba) uses a static permittivity of 23 to 154 by axis, from our DFT code's perturbation theory with r²SCAN. That functional gives this crystal a direct gap of only 0.49 eV, so the permittivity is a rough one, from a coarse k-mesh that avoids the points of high symmetry.", "Aligned by the mean electrostatic potential, HSE06's valence-band top lies 0.14 eV below r²SCAN+rVV10's, and its conduction-band bottom 0.04 eV above r²SCAN+rVV10's, whose gap is 0.46 eV with the supercell's settings. These values leave out spin–orbit coupling, which narrows the ground state's gap by 0.37 eV. Unless it is said below, a deep level stays put while those edges move, so its depth changes by that edge's shift.", "With r²SCAN+rVV10, VASP also relaxed the states that are stable or nearly so in a larger supercell, of 100 atoms whose images lie 15.1 Å apart, and corrected them likewise. That changed their energies by +0.15 eV at +1. The results include those changes, while the structures and any other state's energy are the first cell's. Counting from the valence-band top, the first cell alone gave (+1/0) shallow, under 0.01 eV from the conduction-band bottom by a hydrogen-like model. A still larger cell might move the formation energy by up to as much again, either way.", "The level (+1/0) is shallow: no deeper state of its electron was found by a search that began in PBEsol, and a hydrogen-like model with a calculated band mass of 0.17 free-electron masses binds it by under 0.01 eV.", "At a charge of +1, it has 6 Te at 2.91 to 2.95 Å, where Bi had 6 Te at 3.06 to 3.23 Å.", "Where Hf has a partly filled d or f shell, its levels are less sure, since r²SCAN misplaces such a shell. At a charge of −1 the extra electrons spread widely from each of the search's usual starting structures that settled in PBEsol, whose conduction band lies too low. So four distorted starting structures were relaxed again at a k-point where that band lies 0.32 eV higher. None gave a settled structure with those electrons localised in the gap. A DX centre isn't ruled out.", "The functionals r²SCAN+rVV10, HSE06 and DD-RSH-CAM agree that this defect can turn positive (a donor level), and that it is stable at a charge of +1 and 0. A level counts here however deep it is, and needn't dope the crystal. Further charges may be stable in each. The one level that can be compared is (+1/0): r²SCAN+rVV10, HSE06 and DD-RSH-CAM make it shallow by the same hydrogen-like model, and differ by under 1% of the gap. These results aren't independent: each hybrid starts from r²SCAN+rVV10's structures and spins and tries no other charge, and r²SCAN+rVV10 takes HSE06's band edges."]}, "run_times": {"this_property": ["Our DFT code, r²SCAN single point, 2 runs (10 atoms): 9 s (30 k-points) and 19 s (120 k-points) on 4 vCPUs (AMD EPYC).", "Our DFT code, r²SCAN single point with band energies (10 atoms, 72 k-points, bands at 124 k-points): 15 s on 16 vCPUs (AMD EPYC).", "Our DFT code, r²SCAN single point with band energies, 3 runs (10 atoms): from 14 s (70 k-points, bands at 4 k-points) to 20 s (72 k-points, bands at 33 k-points) on 4 vCPUs (AMD EPYC), summing to 49 s.", "Our DFT code, HSE06 single point with band energies (10 atoms, 50 k-points, bands at 7 k-points): 4.8 min on 16 vCPUs (AMD EPYC).", "Our DFT code, r²SCAN DFPT permittivity and Born charges with their ground state (10 atoms, 30 k-points): 2.0 min on 16 vCPUs (AMD EPYC).", "Our DFT code, r²SCAN DFPT Γ-point phonons with their ground state (10 atoms, 30 k-points): 6.3 min on 16 vCPUs (AMD EPYC).", "pydefect, finite-size charge corrections, 16 runs: 2 to 5 s each on 4 vCPUs (AMD EPYC), summing to 57 s.", "Its runs, timed or not, include those on the perfect crystal, and any on an element, but not those behind its hull of competing phases."]}}